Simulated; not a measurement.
{"formula": "C20H24CuN18O8", "space_group": "P-1", "property": "relaxed structure and formation energy", "method": {"name": "r²SCAN+rVV10", "program": "dft", "known_error": "On molecular and organic crystals with hydrogen in our tests, none with a Hubbard U, it put 14 formation energies 0.1 eV per atom below their measured enthalpies, and made volumes 5% too small, on average. Its competing phases and elements may have used one too. Put on one zero, their energies agreed within 0.13 meV per atom in nine of ten, but about one magnetic run in fifty ended in another state."}, "notes": ["The hull is built from a list of measured and predicted phases of these elements, in the same method. Most of those were relaxed by a learned potential and then loosely by DFT, which in a few left the potential's cell as it was.", "In our tests the cohesive energies of 22 transition metals missed by 0.4 eV per atom on average, and a compound carries its elements' errors in proportion.", "The formation energy leaves out zero-point energy, which matters with so much hydrogen.", "An organic compound can lie far above the hull and still keep, since its bonds change only over high barriers.", "The groups are judged by their atoms' distances, and leave out bonds to metals.", "A label such as C1 counts that element's sites, in the structure's order.", "The formation energy is relative to fcc Cu, graphite, O₂ molecules, N₂ molecules and H₂ molecules.", "Our list of phases has no other structure of this formula, so none was compared.", "r²SCAN binds monovalent Cu in oxides too weakly against divalent Cu and the metal, by about 0.1 eV for each Cu atom in our test against measurement. So it makes Cu₂O unstable against CuO and Cu, though the real one is stable.", "Without a U, the gap in r²SCAN+rVV10 of a compound with moments on an open d shell can be several times too narrow.", "r²SCAN+rVV10 can choose the wrong magnetic order, or give one to a crystal that really has none."], "caution": "Some of these results are doubtful; see the notes after them.", "structure": {"cell": {"a": 7.737, "b": 9.461, "c": 10.692, "alpha": 76.54, "beta": 67.53, "gamma": 71.57}, "sites": [["Cu", "1a", 0, 0, 0], ["C", "2i", 0.1268, 0.5048, 0.6436], ["C", "2i", 0.1617, 0.3778, 0.5845], ["C", "2i", 0.2056, 0.6234, 0.5667], ["C", "2i", 0.2335, 0.8099, 0.1796], ["C", "2i", 0.2769, 0.3685, 0.4485], ["C", "2i", 0.3029, 0.2368, 0.3816], ["C", "2i", 0.3252, 0.613, 0.4312], ["C", "2i", 0.3619, 0.485, 0.3732], ["C", "2i", 0.4014, 0.8426, 0.821], ["C", "2i", 0.4189, 0.7364, 0.3472], ["O", "2i", 0.0637, 0.2399, 0.9252], ["O", "2i", 0.2255, 0.5497, 0.9212], ["O", "2i", 0.3058, 0.4792, 0.1046], ["O", "2i", 0.3774, 0.3184, 0.966], ["N", "2i", 0.1707, 0.9402, 0.1124], ["N", "2i", 0.2108, 0.9651, 0.7072], ["N", "2i", 0.2099, 0.0474, 0.1536], ["N", "2i", 0.2237, 0.9256, 0.8341], ["N", "2i", 0.3027, 0.4497, 0.9976], ["N", "2i", 0.2945, 0.9864, 0.2425], ["N", "2i", 0.3101, 0.838, 0.2606], ["N", "2i", 0.373, 0.9092, 0.6194], ["N", "2i", 0.4943, 0.8323, 0.6886], ["H", "2i", 0.0431, 0.6863, 0.0205], ["H", "2i", 0.0399, 0.5094, 0.7502], ["H", "2i", 0.1021, 0.2845, 0.6453], ["H", "2i", 0.1762, 0.249, 0.9396], ["H", "2i", 0.1782, 0.7226, 0.6127], ["H", "2i", 0.2277, 0.7006, 0.1689], ["H", "2i", 0.2346, 0.2717, 0.3032], ["H", "2i", 0.2421, 0.1494, 0.4555], ["H", "2i", 0.4265, 0.8078, 0.4105], ["H", "2i", 0.4586, 0.4759, 0.2688], ["H", "2i", 0.4662, 0.791, 0.8998], ["H", "2i", 0.4364, 0.3095, 0.7211]], "relaxed_in": "r²SCAN+rVV10", "before_relaxation": {"source": "a measured one from the Crystallography Open Database", "space_group": "P-1", "cell": {"a": 8.033, "b": 9.641, "c": 10.724, "alpha": 77.32, "beta": 68.18, "gamma": 69.81}, "sites": [["Cu", "1a", 0, 0, 0], ["C", "2i", 0.1322, 0.505, 0.6372], ["C", "2i", 0.1692, 0.3793, 0.5777], ["C", "2i", 0.2068, 0.6187, 0.5634], ["C", "2i", 0.2233, 0.8075, 0.1856], ["C", "2i", 0.2804, 0.3668, 0.4442], ["C", "2i", 0.3097, 0.2343, 0.377], ["C", "2i", 0.3217, 0.6066, 0.4298], ["C", "2i", 0.359, 0.4797, 0.3714], ["C", "2i", 0.3991, 0.8476, 0.8216], ["C", "2i", 0.4119, 0.7252, 0.3492], ["O", "2i", 0.0567, 0.2321, 0.9363], ["O", "2i", 0.2334, 0.5415, 0.9169], ["O", "2i", 0.2924, 0.4784, 0.1042], ["O", "2i", 0.3729, 0.3138, 0.9701], ["N", "2i", 0.1661, 0.9337, 0.1164], ["N", "2i", 0.2131, 0.9648, 0.708], ["N", "2i", 0.215, 0.0351, 0.154], ["N", "2i", 0.2248, 0.9272, 0.8354], ["N", "2i", 0.2986, 0.445, 0.9974], ["N", "2i", 0.2998, 0.9723, 0.2414], ["N", "2i", 0.3061, 0.8291, 0.2622], ["N", "2i", 0.3732, 0.9105, 0.6215], ["N", "2i", 0.4915, 0.8367, 0.6918], ["H", "2i", 0.0339, 0.7051, 0.0215], ["H", "2i", 0.0572, 0.5129, 0.727], ["H", "2i", 0.119, 0.3029, 0.6277], ["H", "2i", 0.1521, 0.2414, 0.9468], ["H", "2i", 0.18, 0.7038, 0.6033], ["H", "2i", 0.2082, 0.7175, 0.1813], ["H", "2i", 0.243, 0.2659, 0.3118], ["H", "2i", 0.2572, 0.1621, 0.4446], ["H", "2i", 0.4212, 0.7806, 0.4104], ["H", "2i", 0.4374, 0.4701, 0.2826], ["H", "2i", 0.449, 0.8058, 0.8915], ["H", "2i", 0.462, 0.3213, 0.7069]]}}, "values": {"formation_energy_eV_per_atom": -0.076, "energy_above_hull_meV_per_atom": 383, "cohesive_energy_eV_per_atom": 4.63, "band_gap_eV": 1.59, "gap_is_direct": true, "least_direct_gap_eV": 1.59, "density_g_per_cm3": 1.73, "volume_Å3_per_atom": 9.58, "magnetic_order": "ferromagnetic", "kind_of_order_is_decided_in_this_method": false, "net_moment_μB_per_formula_unit": 1.0, "covalent_groups_of_non_metals_per_formula_unit": {"C10H10N8": 2, "H2O": 2, "NO3": 2}, "dimensions_of_bonding": 1, "is_polar": false, "nearest_neighbours_Å": {"O–H": 0.97, "C–H": 1.08, "O–N": 1.25, "N–N": 1.28, "C–N": 1.32, "C–C": 1.39, "Cu–N": 1.98}, "neighbours": {"Cu": "4 N (2 at 1.98 and 2 at 2.03 Å) and 2 O at 2.36 Å [CuN₄O₂ octahedron, uneven bonds]", "C1, C2, C3 and C8": "1 H at 1.08 to 1.09 Å and 2 C at 1.39 to 1.40 Å (C–C–C 120°)", "C4 and C9": "1 H at 1.08 Å and 2 N at 1.32 to 1.33 Å (N–C–N 107°)", "C5 and C7": "3 C at 1.39 to 1.50 Å", "C6 and C10": "2 H at 1.09 Å (109 to 110° apart), 1 N at 1.46 to 1.47 Å and 1 C at 1.50 Å (N–C–C 112 to 113°)", "O1": "2 H at 0.97 and 0.98 Å (103° apart) and 1 Cu at 2.36 Å", "O2, O3 and O4": "1 N at 1.25 to 1.26 Å", "N1 and N4": "1 C at 1.32 Å, 1 N at 1.35 Å (C–N–N 107 to 108°) and 1 Cu at 1.98 to 2.03 Å", "N2, N3, N6 and N8": "2 N at 1.28 to 1.35 Å (107 to 110° apart)", "N5": "3 O (1 at 1.25 and 2 at 1.26 Å)", "N7 and N9": "2 C at 1.33 to 1.47 Å and 1 N at 1.34 Å", "H1": "1 O at 0.98 Å, facing 1 O at 1.77 Å (O–H···O 177°)", "H2, H3, H5, H6, H7, H8, H9, H10, H11 and H12": "1 C at 1.08 to 1.09 Å", "H4": "1 O at 0.97 Å, facing 1 O at 2.00 Å (O–H···O 167°)"}, "lowest_mixture_of_other_formulas": [{"formula": "NH4CH2O2N", "space_group": "Ibam", "share_of_atoms": 0.62, "formation_energy_eV_per_atom": -0.731, "structure_is_from": "the Materials Project"}, {"formula": "C", "share_of_atoms": 0.225}, {"formula": "N2", "space_group": "P4_2/mnm", "share_of_atoms": 0.141, "formation_energy_eV_per_atom": -0.047, "structure_is_from": "the Materials Project"}, {"formula": "Cu", "share_of_atoms": 0.014}], "energy_above_that_mixture_meV_per_atom": 383}, "measured": ["Measured at an unlisted temperature: a = 8.033 Å, b = 9.641 Å, c = 10.724 Å, α = 77.32°, β = 68.18° and γ = 69.81° (Yang et al., Zeitschrift für Kristallographie - New Crystal Structures, 2016; COD 8106894). The relaxed volume is 5.4% smaller. In the measured cell, the relaxed fractional coordinates put every atom but H within 0.14 Å of its measured place, and every H within 0.28 Å. A measured place of H is often rough, above all where it was found with X-rays, which hardly see H and put it too near the atom that it is bonded to."], "notes_on_the_results": {"notes": ["DFT reaches this structure both by itself and after a learned potential has taken the relaxation's first steps. No distortion of lower symmetry was looked for, except any that an order of spins or orbitals brings, so the crystal may be unstable against one.", "Its volume ends 5% smaller than in the measured structure from which it began. The calculation leaves out thermal and zero-point expansion.", "The strongest bonds, judged by their lengths, form chains and separate NO₃ groups, and the shortest contact between those is O–H at 1.77 Å. Between atoms other than H it is O–O at 2.75 Å.", "The magnetic order is undecided, since the lowest states are too close to rank with confidence. The spins lie 7.7 Å or more apart and hardly couple, so they would be paramagnetic at all but the lowest temperatures.", "The band gap is direct, at Γ. Both edges of the gap belong to the minority spin. The valence bands are as high at the zone-boundary point k = (0, 0.5, 0), to within 0.01 eV. Here k is in the reciprocal axes of the conventional cell."]}, "run_times": {"relaxation_and_ground_state": ["The learned potential PET-MAD, first guess at the structure, which DFT may not use (71 atoms): 43 s on 4 vCPUs (Intel Xeon).", "r²SCAN+rVV10 single point, 17 runs: from 10 s (71 atoms, 18 k-points, light settings) to 43 s (142 atoms, 12 k-points, spin-polarised, light settings) on 16 vCPUs (AMD EPYC), summing to 7.4 min.", "r²SCAN+rVV10 relaxation, 5 runs (spin-polarised): from 62 s (71 atoms, 60 k-points, 2 steps) to 4.1 min (142 atoms, 40 k-points, 2 steps) on 16 vCPUs (AMD EPYC), summing to 9.9 min.", "r²SCAN+rVV10 single point with band energies, 2 runs (71 atoms, 80 k-points, spin-polarised): 94 s (bands at 46 k-points) and 1.9 min (bands at 95 k-points) on 16 vCPUs (AMD EPYC).", "Together these used 5.6 vCPU-hours."]}}